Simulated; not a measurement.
{"formula": "Ti2CrPd", "space_group": "P4/mmm", "property": "plasma frequency and Fermi velocity", "method": {"name": "r²SCAN", "program": "The DFT code and BoltzTraP2 26.3.1", "known_error": "In our tests on 28 metals, its plasma frequencies missed the measured ones by 13% in the median and were mostly too high, most of all in the magnets Fe and FeSn, at 1.7 and 2.6 times the measured."}, "notes": ["BoltzTraP2 interpolated the bands from 312 irreducible k-points. The sums over the Fermi surface are at 300 K, without spin–orbit coupling. The plasma frequency is Drude's, unscreened. All electrons are taken to have one mean free path λ, which isn't calculated. Correlations that make electrons heavier are left out.", "These are the figures of the magnetic order that is given, and can change much with that order.", "The remaining notes are on the crystal's structure and ground state.", "r²SCAN puts the magnetic metals Cr, Fe and Co too low in energy beside many of their compounds, so one that has been made can seem unstable, most of all where that element is among its competing phases.", "r²SCAN can give a metal moments that are too large, or that the real one lacks, and can choose the wrong order."], "structure": {"cell": {"a": 3.077, "c": 6.211}, "sites": [["Ti", "2g", 0, 0, 0.2321], ["Cr", "1c", 0.5, 0.5, 0], ["Pd", "1d", 0.5, 0.5, 0.5]], "relaxed_in": "r²SCAN", "starting_structure": "a calculated one from the Open Quantum Materials Database"}, "values": {"plasma_frequency_eV": 4.38, "rms_fermi_velocity_1e5_m_per_s": 4.2, "resistivity_times_mean_free_path_1e-16_ohm_m2": 11.7, "lowest_plasma_frequency_eV": 3.14, "highest_plasma_frequency_eV": 4.89, "resistivity_times_mean_free_path_along_best_axis_1e-16_ohm_m2": 9.66, "resistivity_times_mean_free_path_along_worst_axis_1e-16_ohm_m2": 19.9, "spin_polarisation_of_current_percent": -13}, "ground_state": {"method": "r²SCAN", "program": "dft", "energy_above_hull_meV_per_atom": 31, "magnetic_order": "ferromagnetic"}, "notes_on_the_results": {"notes": ["The plasma frequency is 4.89 eV in the ab plane and 3.14 along c, with a root mean square of 4.38.", "The resistivity times λ is 9.66 × 10⁻¹⁶ Ω m² in the ab plane and 19.9 along c, with a harmonic mean of 11.7.", "The mean plasma frequency is 2.89 eV for the majority spin and 3.29 eV for the minority spin, which add in squares. In these sums the two spins have 0.16 and 0.45 states per eV and atom, with root-mean-square velocities of 5.37 and 3.69 × 10⁵ m/s. With one relaxation time, the current's spin polarisation is 13%, in favour of the minority spin."]}, "run_times": {"this_property": ["r²SCAN single point with band energies, 3 runs (4 atoms, 3,600 k-points, spin-polarised): from 11 s (bands at 126 k-points) to 12 s (bands at 312 k-points) on 16 vCPUs (AMD EPYC), summing to 34 s.", "BoltzTraP2, band interpolation and Boltzmann transport, 2 runs (4 atoms, 8 bands): 9 s (126 irreducible k-points) and 10 s (312 irreducible k-points) on 4 vCPUs (Intel Xeon).", "Together these used 10 vCPU-minutes."]}}